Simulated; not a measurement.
{"formula": "Li2ZrF6", "space_group": "C2/c", "property": "dielectric response", "method": {"name": "r²SCAN perturbation theory, at 0 K", "program": "dft", "known_error": "In our tests against measurements, in r²SCAN, electronic permittivities under 5, in transition metals' compounds, were typically 10% off (4 crystals), and static ones under 20 were 4% off (85, mostly measured at room temperature)."}, "notes": ["The indices and the reflectance, at normal incidence, hold well below the gap and above the vibrations, and the polarisability is by Clausius and Mossotti's relation. A single permittivity is a mean over directions, and the single index and the reflectance follow from the mean electronic permittivity. The principal indices are listed lowest first, and the birefringence is their spread.", "Tensors have x along a and y in the plane of a and b, and a Born tensor is that of the atom at its site's listed position, with a row for each direction of the field. An element's sites are numbered in the structure's order.", "The listed frequencies are harmonic, at Γ and transverse, with each degenerate set given once. Stability away from Γ wasn't calculated.", "The remaining notes are on the crystal's structure and ground state.", "The gap of a halide in r²SCAN is typically 25 to 35% too narrow, by our tests."], "values": {"static_permittivity": 10.7, "electronic_permittivity": 2.42, "ionic_permittivity": 8.26, "refractive_index": 1.55, "principal_refractive_indices": [1.529, 1.555, 1.578], "birefringence": 0.049, "reflectance_below_the_gap": 0.047, "electronic_polarisability_Å3_per_formula_unit": 6.99, "static_permittivity_tensor": [[12.1, 0, 0.4], [0, 9.52, 0], [0.4, 0, 10.4]], "electronic_permittivity_tensor": [[2.4, 0, -0.07], [0, 2.42, 0], [-0.07, 0, 2.43]], "born_charges_e": [{"site": "Li", "mean": 1.17, "tensor": [[1.23, -0.02, 0.02], [-0.01, 1.14, -0.09], [0.01, 0, 1.13]]}, {"site": "Zr", "mean": 4.66, "tensor": [[4.52, 0, -0.4], [0, 4.67, 0], [-0.4, 0, 4.79]]}, {"site": "F1", "mean": -1.21, "tensor": [[-0.98, 0.17, 0], [0.17, -1.25, -0.52], [-0.01, -0.49, -1.41]]}, {"site": "F2", "mean": -1.15, "tensor": [[-0.93, 0.33, -0.24], [0.35, -1.35, 0.44], [-0.27, 0.5, -1.16]]}, {"site": "F3", "mean": -1.14, "tensor": [[-1.58, 0.3, 0.42], [0.29, -0.87, -0.12], [0.47, -0.15, -0.96]]}], "infrared_active_frequencies_cm-1": [138, 140, 169, 189, 199, 208, 227, 237, 251, 267, 309, 313, 336, 362, 363, 375, 387, 398, 436, 451, 465, 484, 524, 581], "permittivity_that_each_adds": [1.03, 0.07, 0.74, 0.34, 0.21, 0.72, 0.02, 1.76, 0.3, 0.85, 0.42, 0.46, 0.02, 0.23, 0.07, 0.08, 0.2, 0.0, 0.34, 0.01, 0.0, 0.0, 0.31, 0.08], "other_optical_frequencies_cm-1": [102, 107, 130, 148, 161, 162, 186, 217, 256, 268, 270, 290, 290, 310, 315, 362, 370, 398, 413, 416, 419, 438, 452, 474, 506, 550, 589], "highest_polar_longitudinal_frequency_cm-1": 684}, "structure": {"cell": {"a": 10.033, "b": 7.813, "c": 5.101, "beta": 113.93}, "sites": [["Li", "8f", 0.2145, 0.0815, 0.4064], ["Zr", "4e", 0, 0.6823, 0.25], ["F", "8f", 0.1222, 0.4507, 0.1482], ["F", "8f", 0.1276, 0.124, 0.0024], ["F", "8f", 0.1267, 0.2413, 0.5503]], "relaxed_in": "r²SCAN", "starting_structure": "a calculated one from the Materials Project"}, "ground_state": {"method": "r²SCAN", "program": "dft", "energy_above_hull_meV_per_atom": 37, "magnetic_order": "none"}, "notes_on_the_results": {"notes": ["Of the 8.26 that the ions add to the mean permittivity, 1.76 comes from the vibration at 237 cm⁻¹ (kinetic energy 48% F and 46% Li), 1.03 from that at 138 cm⁻¹ (88% F) and 0.85 from that at 267 cm⁻¹ (69% Li and 29% F). The polar vibrations' mean frequency, weighted by what each adds and taken over inverse squares, is 214 cm⁻¹.", "The lowest optical vibration's kinetic energy is 95% F, and the highest one's 92% F.", "The structure's symmetry forbids piezoelectricity.", "The remaining notes are on the crystal's structure and ground state.", "The crystal lies 37 meV per atom above another structure of this formula, a measured one (COD 8100295) in space group P2_1/c."]}, "run_times": {"this_property": ["r²SCAN DFPT Γ-point phonons, permittivity and Born charges with their ground state (18 atoms, 60 k-points, further k-points of its own for the field's response): 18 s on 16 vCPUs (AMD EPYC)."]}}